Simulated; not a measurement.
{"material": "amorphous Zr₅₄La₄₆ oxide", "family": "amorphous high-κ oxides", "design": {"base": "Zr", "second": "La", "second_percent": 46, "third": null, "third_percent": 0, "fourth": null, "fourth_percent": 0, "nitrogen": 0}, "nominal_atomic_percent": {"La": 16.61, "O": 63.9, "Zr": 19.49}, "method": "One cell of this glass, which learned potentials quenched from the melt and DFT then relaxed. One cell's values scatter about the glass's. Springs kept the hot anions from pairing. So fast a quench leaves more disorder than a real glass has, and the composition may really crystallise or unmix. VASP then calculated the cells in r²SCAN+rVV10 at one k-point, without spin. A cell counts as relaxed if no force is over 0.15 eV/Å. A learned potential proposes how the ions follow a strain or a field, and directions in which it slides are pinned. That can leave one cell's modulus a fifth too high. The moduli are Voigt's averages, an upper bound. Neighbours are counted within 1.32 times the cation's usual distance to its three nearest anions, and their means are over the cations. The mean bond length averages each kind of bond's median. The formation energy is from the elements' crystals and molecules, whose runs had their own cutoff and k-meshes, with no correction. The electrons' responses are plain r²SCAN's. The spectrum is of independent electrons on a finer mesh, with the empty bands raised by HSE06's shift. Tauc's line is fitted where α is 30,000 to 200,000 per cm, and no gap is given where it ends well below the cells' lowest transitions. The index is at 633 nm, from ε∞ in a finite field, with that spectrum's dispersion.", "check_against_measurements": {"summary": "Against measurements on dense films and bulk glasses of oxides and oxynitrides, this method's mean error, and its root-mean-square error in a change, were: density 1% low and 5% (45 cases); Young's modulus 18% low and 21% (29 cases); index 1% high and 3% (34 cases); dielectric constant κ 3% low and 37% (76 cases); Tauc gap 13% low and 23% (31 cases, and 1 with no value). Over amorphous materials of all sorts, they were 1% high and 2% for 50 bond lengths, and 1% high and 13% for 53 coordination numbers. No formation energy or thermal conductivity was compared.", "properties": {"density": {"bar": "met", "least_change_taken_as_resolved": "12%"}, "Young's modulus": {"bar": "missed, with an error in a change of 21% (23% among films), against a bar of 11% and 64% for predicting no change", "least_change_taken_as_resolved": "26%"}, "refractive index": {"bar": "missed, with an error in a change of 4.1% among films, against a bar of 3.5% and 19% for predicting no change", "least_change_taken_as_resolved": "7%"}, "dielectric constant κ": {"bar": "missed, with an error in a change of 37% (45% among films), against a bar of 15% and 90% for predicting no change", "least_change_taken_as_resolved": "57%"}, "Tauc gap": {"bar": "missed, with an error in a change of 23%, against a bar of 9% and 39% for predicting no change", "least_change_taken_as_resolved": "26%"}, "mean bond length": {"bar": "missed, with an error in a change of 2.7% among films, against a bar of 2% and 22% for predicting no change", "least_change_taken_as_resolved": "4%"}, "mean coordination number": {"bar": "missed, with an error in a change of 13% (15% among films), against a bar of 10% and 69% for predicting no change", "least_change_taken_as_resolved": "17%"}}}, "known_limit": "In the comparison with measurements, five of nine films with much La or Zr had a calculated κ of 1.6 to 1.8 times the measured one, though two of LaLuO₃ had a third too little. So a rise in κ that comes from adding either may not be real.", "atoms_in_the_cell": {"La": 16, "O": 62, "Zr": 19}, "density_g_per_cm3": 5.813, "youngs_modulus_gpa": 105.819, "mean_coordination": 6.629, "mean_bond_length_angstrom": 2.305, "formation_energy_ev_per_atom": -3.738, "static_dielectric_constant": 23.656, "refractive_index": 2.112, "tauc_gap_ev": 5.238, "bulk_modulus_gpa": 105.839, "shear_modulus_gpa": 39.681, "electronic_dielectric_constant": 4.319, "hse06_gap_between_levels_at_gamma_ev": 5.208, "failures": [], "structure_from_the_learned_potential": {"cubic_cell_side_angstrom": 11.214, "positions_angstrom": {"La": [[3.677, 10.911, 9.923], [3.784, 10.985, 5.346], [10.122, 9.093, 2.513], [9.203, 2.214, 2.308], [8.003, 10.83, 10.552], [0.988, 7.22, 10.778], [1.555, 2.806, 4.821], [10.443, 10.232, 7.757], [3.281, 9.088, 1.838], [9.846, 3.264, 9.835], [4.233, 5.046, 2.439], [2.703, 8.096, 7.632], [5.46, 6.776, 9.882], [3.389, 3.763, 10.147], [5.278, 7.586, 5.046], [10.008, 7.38, 5.696]], "O": [[10.494, 2.672, 4.253], [8.198, 3.977, 0.294], [9.974, 9.273, 10.176], [3.397, 7.146, 3.07], [2.892, 8.562, 10.014], [11.098, 6.3, 1.55], [6.01, 0.13, 9.206], [2.269, 3.775, 6.973], [7.908, 10.622, 7.533], [3.963, 2.846, 5.228], [6.458, 3.609, 2.768], [0.001, 2.694, 7.027], [7.754, 6.989, 0.201], [8.966, 9.363, 4.657], [8.24, 2.663, 7.911], [3.388, 6.274, 5.957], [7.849, 3.548, 5.22], [7.761, 6.247, 5.626], [2.029, 0.6, 0.354], [9.08, 4.559, 2.812], [0.986, 3.406, 9.3], [1.872, 2.715, 2.452], [7.037, 8.765, 9.547], [7.709, 9.803, 1.493], [5.089, 7.987, 0.677], [1.874, 5.065, 3.582], [5.305, 7.744, 7.564], [6.088, 6.478, 2.983], [3.482, 1.811, 8.759], [10.01, 6.063, 10.319], [0.65, 5.868, 5.837], [2.678, 10.969, 3.19], [5.924, 2.815, 9.829], [2.3, 5.23, 0.602], [10.705, 3.526, 0.863], [4.93, 1.205, 3.393], [5.487, 4.838, 4.873], [1.118, 0.027, 9.066], [6.119, 1.174, 6.149], [4.305, 2.718, 1.011], [0.573, 8.761, 6.842], [9.555, 0.6, 5.987], [5.281, 5.013, 0.291], [5.601, 9.345, 3.067], [4.083, 10.179, 7.698], [10.253, 0.116, 1.481], [7.493, 5.954, 8.77], [5.929, 3.703, 7.206], [9.252, 8.088, 7.717], [9.714, 4.804, 7.302], [1.934, 0.911, 6.236], [4.604, 11.032, 1.03], [7.181, 1.3, 0.982], [0.812, 9.244, 0.889], [3.164, 8.717, 5.234], [0.369, 8.004, 3.928], [7.538, 0.83, 3.792], [9.914, 0.938, 10.072], [8.565, 7.074, 2.666], [6.12, 9.677, 5.771], [4.113, 5.241, 8.576], [1.263, 6.344, 8.659]], "Zr": [[3.177, 1.248, 1.932], [9.532, 2.534, 6.001], [9.186, 5.706, 1.075], [6.234, 11.185, 2.331], [0.934, 4.532, 1.827], [7.672, 4.862, 7.151], [1.956, 6.968, 4.518], [5.888, 2.634, 4.647], [6.085, 9.604, 7.842], [7.835, 10.789, 5.44], [0.61, 4.856, 7.57], [6.744, 7.989, 1.752], [7.503, 5.24, 3.822], [4.125, 4.543, 6.612], [8.761, 7.521, 9.518], [6.311, 3.22, 0.518], [0.221, 10.967, 11.118], [6.393, 1.864, 8.103], [1.632, 1.733, 8.033]]}}, "structure_relaxed_by_dft": {"cubic_cell_side_angstrom": 11.222, "positions_angstrom": {"La": [[3.606, 11.071, 9.929], [3.743, 10.874, 5.303], [10.099, 9.044, 2.52], [9.252, 2.236, 2.197], [7.868, 10.967, 10.604], [0.812, 7.309, 10.737], [1.763, 2.973, 4.743], [10.311, 10.393, 7.944], [3.166, 9.02, 1.722], [9.612, 3.268, 9.753], [4.187, 5.192, 2.317], [2.674, 8.084, 7.774], [5.42, 6.726, 9.956], [3.07, 3.861, 10.193], [5.242, 7.572, 5.16], [10.087, 7.57, 5.881]], "O": [[10.693, 2.602, 4.016], [8.181, 4.001, 0.405], [9.919, 9.245, 10.177], [3.381, 7.194, 3.173], [2.892, 8.646, 10.199], [11.01, 6.406, 1.52], [5.854, 0.132, 9.225], [2.391, 3.793, 6.963], [7.757, 11.015, 7.61], [4.26, 3.429, 4.89], [6.368, 3.659, 2.714], [0.104, 2.817, 6.714], [7.599, 6.972, 0.168], [8.894, 9.348, 4.606], [8.437, 2.705, 7.543], [3.427, 6.239, 5.972], [7.865, 3.367, 4.989], [8.519, 5.913, 5.52], [1.921, 0.597, 0.393], [9.222, 4.592, 2.764], [0.821, 3.309, 9.182], [2.28, 2.977, 2.288], [6.929, 8.855, 9.657], [7.592, 9.712, 1.459], [4.936, 7.506, 0.933], [1.726, 5.15, 3.605], [5.172, 7.803, 7.743], [6.085, 6.384, 3.212], [3.384, 1.944, 8.823], [9.9, 6.189, 10.315], [0.687, 6.036, 5.985], [2.66, 10.974, 3.095], [7.147, 2.337, 9.9], [2.201, 5.407, 0.652], [10.788, 3.495, 0.778], [4.876, 1.177, 3.293], [6.076, 5.407, 5.805], [1.09, 0.126, 9.014], [5.996, 1.124, 6.043], [4.39, 2.221, 0.38], [0.448, 8.755, 7.308], [9.625, 0.517, 5.916], [5.167, 4.73, 0.152], [5.576, 9.25, 3.153], [4.0, 10.199, 7.713], [10.135, 0.097, 1.443], [7.427, 5.992, 8.681], [5.971, 3.513, 7.479], [8.849, 8.411, 7.672], [9.806, 4.916, 7.711], [2.144, 1.056, 6.099], [4.607, 10.819, 1.025], [7.16, 1.245, 1.149], [0.729, 9.276, 0.913], [3.009, 8.704, 5.399], [0.362, 8.106, 4.014], [7.47, 0.733, 3.812], [9.863, 0.869, 9.999], [8.475, 7.046, 2.605], [6.175, 9.619, 5.882], [4.144, 5.221, 8.698], [1.459, 6.145, 8.859]], "Zr": [[3.215, 1.236, 1.839], [9.656, 2.445, 5.75], [9.102, 5.752, 0.992], [6.199, 11.036, 2.337], [0.814, 4.641, 1.855], [7.682, 4.796, 7.104], [1.935, 7.004, 4.596], [5.969, 2.469, 4.462], [5.99, 9.636, 7.932], [7.819, 10.772, 5.449], [0.61, 4.851, 7.62], [6.662, 7.887, 1.853], [7.684, 5.226, 3.844], [4.304, 4.606, 6.771], [8.61, 7.603, 9.47], [6.32, 3.05, 0.411], [0.142, 10.993, 11.131], [6.66, 1.678, 7.997], [1.646, 1.793, 7.922]]}}, "run_times": ["melt and quench on the learned potential PET-MAD-S 1.6 (with VASP's single points, to correct its pressure), 6 runs (97 atoms): 7,122 to 10,322 s each on 4 vCPUs (AMD EPYC).", "r²SCAN+rVV10 relaxation in VASP, 6 runs (97 atoms): 378 to 1,257 s each on 16 vCPUs (AMD EPYC, Intel Xeon).", "r²SCAN response to a field in VASP, 4 runs (97 atoms): 1,916 to 4,504 s each on 16 vCPUs (AMD EPYC, Intel Xeon).", "r²SCAN+rVV10 force constants in VASP, 4 runs (97 atoms): 685 to 1,933 s each on 16 vCPUs (AMD EPYC, Intel Xeon).", "r²SCAN+rVV10 elastic constants in VASP, 6 runs (97 atoms): 959 to 2,558 s each on 16 vCPUs (AMD EPYC, Intel Xeon).", "HSE06 levels in VASP, 4 runs (97 atoms): 338 to 555 s each on 16 vCPUs (AMD EPYC, Intel Xeon).", "r²SCAN optical spectrum in VASP, 4 runs (97 atoms): 772 to 1,890 s each on 16 vCPUs (AMD EPYC, Intel Xeon)."]}